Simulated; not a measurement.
{"formula": "ThAuSi", "space_group": "P-6m2", "property": "relaxed structure and formation energy", "method": {"name": "r²SCAN", "program": "our DFT code", "known_error": "On alloys and other crystals with few anions or none in our tests, it missed measured formation enthalpies by 0.05 eV per atom and volumes by 1.5% on average. Its competing phases and elements may have used one too. Put on one zero, their energies agreed within 0.13 meV per atom in nine of ten, but about one magnetic run in fifty ended in another state."}, "notes": ["A learned potential took the relaxation's first steps, and DFT finished it. No distortion of lower symmetry was looked for, except any that an order of spins or orbitals brings, so the crystal may be unstable against one.", "The values with spin–orbit coupling rest on a further run, with no atom moved. All the others leave it out. In our tests on ThN and ThTe, the coupling raised the formation energy by 0.01 eV per atom in our DFT code, but by 0.06 and 0.03 in VASP.", "The hull is built from a list of measured and predicted phases of these elements, in the same method. Most of those were relaxed by a learned potential and then loosely by DFT, which in a few left the potential's cell as it was.", "In our tests the cohesive energies of 22 transition metals missed by 0.4 eV per atom on average, and a compound carries its elements' errors in proportion.", "In our tests the cohesive energies of Th to Cm missed by up to 1 eV per atom.", "The states at the Fermi level are averaged over about 0.1 eV.", "The formation energy is relative to fcc Th, fcc Au and diamond Si.", "Our list of phases has no other structure of this formula, so none was compared.", "Thorium has no stable isotope, so this crystal is radioactive."], "values": {"formation_energy_eV_per_atom": -0.848, "energy_above_hull_meV_per_atom": 0, "cohesive_energy_eV_per_atom": 5.53, "band_gap_eV": 0.0, "states_at_fermi_level_per_eV_per_atom": 0.76, "unenhanced_sommerfeld_coefficient_mJ_per_K2_per_mol_of_atoms": 1.8, "density_g_per_cm3": 11.36, "volume_Å3_per_atom": 22.28, "magnetic_order": "none", "formation_energy_with_spin_orbit_eV_per_atom": -0.893, "band_gap_with_spin_orbit_eV": 0.0, "states_at_fermi_level_with_spin_orbit_per_eV_per_atom": 0.74, "dimensions_of_bonding": 3, "is_polar": false, "nearest_neighbours_Å": {"Au–Si": 2.47, "Th–Au": 3.25}, "neighbours": {"Th": "6 Au at 3.25 Å and 6 Si at 3.25 Å", "Au": "3 Si at 2.47 Å and 6 Th at 3.25 Å", "Si": "3 Au at 2.47 Å and 6 Th at 3.25 Å"}, "lowest_mixture_of_other_formulas": [{"formula": "Th3Au2Si4", "space_group": "C2/m", "share_of_atoms": 0.75, "formation_energy_eV_per_atom": -0.836, "structure_is_from": "Alexandria"}, {"formula": "ThAu2", "space_group": "P6/mmm", "share_of_atoms": 0.25, "formation_energy_eV_per_atom": -0.777, "structure_is_from": "the Materials Project"}], "energy_above_that_mixture_meV_per_atom": -27}, "measured": ["Measured at an unlisted temperature: a = 4.260 Å and c = 4.164 Å (Albering et al., Journal of Alloys and Compounds, 1994; COD 1510298). The relaxed volume is 2.1% larger.", "Measured: volume 21.81 Å³/atom (diffraction)."], "structure": {"cell": {"a": 4.285, "c": 4.202}, "sites": [["Th", "1a", 0, 0, 0], ["Au", "1d", "1/3", "2/3", 0.5], ["Si", "1f", "2/3", "1/3", 0.5]], "relaxed_in": "r²SCAN", "before_relaxation": {"source": "a measured one from the Crystallography Open Database", "space_group": "P-6m2", "cell": {"a": 4.26, "c": 4.164}, "sites": [["Th", "1a", 0, 0, 0], ["Au", "1d", "1/3", "2/3", 0.5], ["Si", "1f", "2/3", "1/3", 0.5]]}}, "notes_on_the_results": {"notes": ["The relaxed crystal is itself among the listed phases, one from the Materials Project, and the Materials Project or the COD lists a sample in its space group.", "No lower state came from starting with parallel or opposed spins."]}, "run_times": {"relaxation_and_ground_state": ["Our DFT code, r²SCAN single point, 10 runs: from 7 s (3 atoms, 576 k-points, light settings) to 28 s (6 atoms, 384 k-points, spin-polarised, light settings) on 4 vCPUs, summing to 2.5 min.", "Our DFT code, r²SCAN relaxation (3 atoms, 9×9×9 k-mesh, 5 steps): 11 s on 4 vCPUs (AMD EPYC).", "Our DFT code, r²SCAN relaxation (3 atoms, 16×16×16 k-mesh, 5 steps): 29 s on 16 vCPUs (Intel Xeon).", "Our DFT code, r²SCAN single point with band energies (3 atoms, 810 k-points, bands at 255 k-points): 31 s on 4 vCPUs (Intel Xeon).", "Our DFT code, r²SCAN single point with density of states (3 atoms, 14×14×14 k-mesh): 15 s on 4 vCPUs (AMD EPYC).", "Our DFT code, r²SCAN+SOC single point with density of states (3 atoms, 14×14×14 k-mesh): 13 s on 16 vCPUs (AMD EPYC).", "Together these used 25 vCPU-minutes."]}}